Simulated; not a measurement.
{"formula": "GeSi64", "space_group": "P-43m", "property": "surface energy and work function", "of": {"face": "(1 1 0)", "terminations": ["GeSi16, with 16 Si at 1.94 Å beneath it as cut", "16 Si, with 16 Si at 1.92 Å and 16 Si at 3.84 Å beneath it as cut"]}, "method": {"name": "r²SCAN on a slab", "program": "dft", "known_error": "In our r²SCAN tests, work functions were 0.2 eV too low on average and up to 0.7 (37 faces of 16 crystals), and five elements' mean surface energies within 21% of measurement; compounds' are untested."}, "notes": ["The surface stress is rough: in our test on one face of a metal, it went from 0.8 to 1.9 N/m with the mesh and the thickness.", "The cut breaks 9.5 Si–Si (2.35 to 2.44 Å) and 1.8 Ge–Si (2.50 to 2.78 Å) bonds per nm², for the two new faces together.", "The slab's two sides differ, so its energy and stress are their means, and any pair of numbers is in the order of the terminations.", "The slab is bare and stoichiometric. A learned potential (PET-OMat) chose its cut and starting positions, from which r²SCAN relaxed it, with its middle held. A reconstruction may have been missed, and no other thickness was tried."], "caution": "Some of these results are doubtful; see the notes after them.", "values": {"mean_surface_energy_J_per_m2": 1.44, "work_function_eV": [4.84, 5.04], "mean_tensile_surface_stress_averaged_over_directions_N_per_m": 0.4, "outer_atoms_move_out_from_slab_middle_A": [{"Si": {"least": -0.64, "greatest": 0.21}, "Ge": 1.45}, {"Si": {"least": -0.58, "greatest": 0.21}}]}, "structure": {"cell": {"a": 10.92}, "sites": [["Ge", "1a", 0, 0, 0], ["Si", "4e", 0.1324, 0.1324, 0.1324], ["Si", "4e", 0.2563, 0.2563, 0.2563], ["Si", "4e", 0.6249, 0.6249, 0.6249], ["Si", "4e", 0.7496, 0.7496, 0.7496], ["Si", "6f", 0.2546, 0, 0], ["Si", "6g", 0.2504, 0.5, 0.5], ["Si", "12h", 0.2504, 0.5, 0], ["Si", "12i", 0.1264, 0.1264, 0.6239], ["Si", "12i", 0.3765, 0.3765, 0.1245]], "relaxed_in": "r²SCAN", "starting_structure": "a calculated one from the Open Quantum Materials Database", "slab": {"atoms": 130, "thickness_A": 15.4, "surface_cell": {"a": 10.92, "b": 15.44, "gamma": 90.0}}}, "ground_state": {"method": "r²SCAN", "program": "dft", "energy_above_hull_meV_per_atom": 70, "magnetic_order": "none"}, "notes_on_the_results": {"notes": ["Relaxing moves Ge atoms by up to 1.5 Å, so the values are of a face that has rearranged, and may no longer end as it was cut.", "Another cut of this face gives 1.49 J/m², as the mean of its two sides.", "The remaining notes are on the crystal's structure and ground state.", "The ground state's Fermi level lies about 0.3 eV above a gap of about 0.8 eV, with 2 electrons between them for every 65 atoms."]}, "run_times": {"this_property": ["The learned potential PET-OMat, first guess at the structure, which DFT may not use (65 atoms): 10 s on 4 vCPUs (AMD EPYC).", "The learned potential PET-OMat, screening and relaxations of candidate slabs, 6 runs: from 8 s (at most 112 atoms) to 9.2 min (at most 200 atoms, 6 faces) on 16 vCPUs, summing to 16 min.", "r²SCAN relaxation in a fixed cell, 6 runs (cell with vacuum): from 73 s (65 atoms, 16 k-points, 7 steps) to 5.5 min (130 atoms, 12 k-points, 11 steps) on 16 vCPUs, summing to 18 min.", "r²SCAN single point, 9 runs: from 44 s (65 atoms, 150 k-points) to 2.0 min (130 atoms, 20 k-points, cell with vacuum) on 16 vCPUs (AMD EPYC), summing to 13 min.", "r²SCAN single point with band energies (65 atoms, 25 k-points, bands at 14 k-points, cell with vacuum): 92 s on 16 vCPUs (AMD EPYC).", "Together these used 13 vCPU-hours.", "These runs were for 6 cuts of its faces together."]}}